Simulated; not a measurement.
{"material": "amorphous Ge₅₀Si₈Se₄₂", "nominal_atomic_percent": {"Ge": 50.0, "Se": 42.0, "Si": 8.0}, "how_its_cells_were_made": "A learned potential (a NEP) cooled 6 melts of about 100 atoms (starting temperature 1200 K) at 0.7 K/ps, under 0.3 GPa, and another, PET-MAD, annealed them. VASP, in r²SCAN+rVV10 without spin, then relaxed each glass's atoms and volume at 0 K. The melts were cooled under a load, which was chosen to bring six trial glasses near their measured densities. So fast a quench leaves more disorder than a real glass has, and the composition may really crystallise or unmix.", "cells": 6, "density": {"method": "The volume that VASP's r²SCAN+rVV10 gave after the learned potential's quench.", "known_error": "It was about 4% under the measured density in 32 chalcogenide glasses and films.", "g_per_cm3": 4.64}, "thermal_conductivity": {"method": "Calculated by the harmonic theory of Allen and Feldman, in r²SCAN+rVV10 without spin, by our plane-wave PAW DFT code. That relaxed each cell's atoms again at its volume, to 0.003 eV/Å, and found its force constants by perturbation theory, at 300 eV and Γ. They were interpolated to 4×4×4 wavevectors, with the long-ranged forces of the Born charges. Those forces are left out in cells 1, 3, 4 and 6, and the levels there are smeared by 0.05 eV. A mode's diffusivity sums its couplings to the others by the heat flux, and we gave that sum's delta function a Gaussian's standard deviation of 0.47 to 0.49 meV, which is four spacings of the lower half of the modes. The modes have Bose–Einstein statistics, and the structure is frozen at every temperature. Anharmonicity, the long free paths of sound waves, any electrons' heat and a film's interfaces are left out.", "known_error": "It usually reads low, and it failed its check on changes. For about 35 chalcogenide glasses and films at room temperature, it gave a median of about 0.75 of the measured value, and 0.6 to 1.15 for eight in ten. Most bulk selenides read about 0.7, as did Ge₂Sb₂Te₅, the best-measured film, while one laboratory's films and two Te-rich glasses mostly read high. It followed the changes among bulk Ge–Ga–Se glasses, but among like tellurides it did worse than assuming none. Other temperatures are unchecked, and many such glasses soften or crystallise below 600 K.", "numerical_tests": "In tests on about ten chalcogenide cells, another k-point moved the value at 300 K by up to 4%, and the recommended 500 eV by about 1% at most. Leaving out the Born charges' forces lowered it by 2 to 6%. VASP's force constants, with our own sum, gave 7% more in one cell. Twice the atoms moved GeSe₂'s by −1 ± 3%.", "at_300_k_w_per_m_k": 0.224, "its_standard_error_over_the_cells": 0.005, "by_cell_at_300_k_w_per_m_k": {"1": 0.217, "2": 0.244, "3": 0.224, "4": 0.227, "5": 0.21, "6": 0.219}, "thermal_diffusivity_at_300_k_mm2_per_s": 0.148, "by_temperature_w_per_m_k": {"100 K": 0.194, "150 K": 0.211, "200 K": 0.218, "250 K": 0.222, "300 K": 0.224, "400 K": 0.226, "500 K": 0.227, "600 K": 0.227}, "notes_on_the_results": {"cautions": ["Cell 1: Its response to a field was very uneven, or off by over 10% by the program's estimate, so it was run again without the field.", "Cell 6: Its response to a field was very uneven, or off by over 10% by the program's estimate, so it was run again without the field."]}}, "minimum_thermal_conductivity": {"method": "Cahill and Pohl's formula, for comparison, with the speeds of sound from Voigt's averages of VASP's r²SCAN+rVV10 elastic constants. For those a learned potential proposed how the ions follow a strain.", "known_error": "It reads high. For about 35 chalcogenides, the value at 300 K was a median 1.3 times the measured one, and 1.1 to 2.1 for eight in ten. Such cells' Young's moduli average about 14% under the measured ones, so the speeds are probably a little low.", "longitudinal_and_transverse_speeds_km_per_s": [3.22, 1.81], "at_300_k_w_per_m_k": 0.42, "at_high_temperature_w_per_m_k": 0.44}, "thermodynamics": {"method": "Our harmonic sums over the same r²SCAN+rVV10 modes of our DFT code, at constant volume.", "known_error": "They weren't checked against measurements. They leave out anharmonicity, expansion, the glass transition and the configurational entropy.", "heat_capacity_j_per_g_k": {"100 K": 0.225, "150 K": 0.275, "200 K": 0.301, "250 K": 0.316, "300 K": 0.325, "400 K": 0.334, "500 K": 0.339, "600 K": 0.342}, "vibrational_entropy_at_300_k_j_per_k_and_mole_of_atoms": 37.0, "zero_point_energy_mev_per_atom": 30.8}, "vibrations": {"method": "Our sums over the same harmonic r²SCAN+rVV10 modes and Allen–Feldman diffusivities of our DFT code, with the cells pooled. A participation ratio is 1 where all atoms share a mode's energy equally.", "known_error": "They weren't checked against measurements. In four cells of various glasses, VASP's wavenumbers agreed within about 5 cm⁻¹ (root mean square). So small a cell describes the lowest band poorly, and overstates a localised mode's participation ratio.", "columns": ["per cent of the modes", "their mean diffusivity in mm²/s", "per cent of the conductivity at 300 K", "their mean participation ratio at Γ", "per cent of the infrared intensity at Γ, by the Born charges of cells 2 and 5"], "by_wavenumber_per_cm": {"0 to 50": [9.2, 0.416, 27.6, 0.38, 2.0], "50 to 100": [26.4, 0.231, 43.6, 0.48, 8.5], "100 to 150": [15.5, 0.128, 13.9, 0.39, 8.6], "150 to 200": [12.7, 0.088, 7.6, 0.27, 15.6], "200 to 250": [16.5, 0.05, 5.4, 0.23, 19.9], "250 to 300": [11.4, 0.024, 1.7, 0.14, 11.1], "300 to 350": [0.7, 0.003, 0.0, 0.03, 0.8], "350 to 400": [3.0, 0.004, 0.1, 0.03, 10.3], "400 to 450": [3.4, 0.006, 0.1, 0.03, 20.8], "450 to 500": [1.0, 0.001, 0.0, 0.02, 2.5], "500 to 550": [0.1, 0.0, 0.0, 0.02, 0.0]}}, "run_times": ["r²SCAN+rVV10 relaxation, perturbation theory with a field and Allen–Feldman sums in our DFT code, 4 runs (100 atoms): 862 to 987 s each on 16 vCPUs (AMD EPYC).", "r²SCAN+rVV10 relaxation, perturbation theory and Allen–Feldman sums in our DFT code, 4 runs (100 atoms): 736 to 779 s each on 16 vCPUs (AMD EPYC)."]}